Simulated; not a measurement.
{"formula": "FeRu6P4", "space_group": "P-6m2", "property": "altermagnetism and spin splitting", "method": {"name": "r²SCAN", "program": "dft", "known_error": "Its classing of a given order agreed with a second analysis for all 137 antiferromagnets in our tests, so it is as sure as the calculated order and structure."}, "notes": ["These values belong to the calculated collinear order, which may well not be the real one, and another order would have others.", "The remaining notes are on the crystal's structure and ground state.", "r²SCAN puts the magnetic metals Cr, Fe and Co too low in energy beside many of their compounds, so one that has been made can seem unstable, most of all where that element is among its competing phases.", "r²SCAN can give a metal moments that are too large, or that the real one lacks, and can choose the wrong order."], "caution": "The crystal's structure or ground state is in some doubt; see the notes after the results.", "structure": {"cell": {"a": 6.913, "c": 3.561}, "sites": [["Fe", "1a", 0, 0, 0], ["Ru", "3j", 0.5357, 0.4643, 0], ["Ru", "3k", 0.191, 0.809, 0.5], ["P", "1c", "1/3", "2/3", 0], ["P", "3k", 0.8123, 0.1877, 0.5]], "relaxed_in": "r²SCAN", "starting_structure": "a calculated one from the Alexandria database"}, "values": {"is_altermagnet": false, "largest_spin_moment_within_a_sphere_μB": 3.5}, "ground_state": {"method": "r²SCAN", "program": "dft", "energy_above_hull_meV_per_atom": 64, "magnetic_order": "antiferromagnetic", "kind_of_order_is_decided_in_this_method": false}, "notes_on_the_results": {"notes": ["In the calculated order, spins are opposed in all of the Fe–Fe pairs at 3.56 Å. The real crystal's pattern can be another.", "It isn't an altermagnet, since a translation takes one spin's atoms to the other's, which makes the two spins' bands the same at every k-point. None of the orders that were searched is one.", "The remaining notes are on the crystal's structure and ground state.", "The magnetic order is undecided, since the lowest states are too close to rank with confidence."]}}